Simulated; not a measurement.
{"formula": "Cu3MoS4", "space_group": "P-43m", "property": "magnetic moments under pressure", "method": {"name": "r²SCAN, from cells of slightly less and more volume with the shape and atoms relaxed, at 0 K", "program": "dft", "known_error": "In our tests of r²SCAN on three strongly magnetic metals, the net moment's fall with pressure was within 12% of the measured one in two of them, but three times too small in YFe₂, and in 29 crystals whose d ln m/d ln V was 1 or more, another meta-GGA found no magnetic order in half, and typically differed by a factor of two in the rest."}, "notes": ["The remaining notes are on the crystal's structure and ground state.", "r²SCAN can give a metal moments that are too large, or that the real one lacks, and can choose the wrong order."], "caution": "The crystal's structure or ground state is in some doubt; see the notes after the results.", "values": {"log_moment_slope_with_log_volume": 0.21, "hydrostatic_bulk_modulus_GPa": 40.7}, "structure": {"cell": {"a": 5.452}, "sites": [["Cu", "3c", 0, 0.5, 0.5], ["Mo", "1b", 0.5, 0.5, 0.5], ["S", "4e", 0.2584, 0.2584, 0.2584]], "relaxed_in": "r²SCAN", "starting_structure": "a calculated one, made by putting other elements into a structure from the Materials Project or the Crystallography Open Database and relaxing it with the learned potential PET-OMat"}, "ground_state": {"method": "r²SCAN", "program": "dft", "energy_above_hull_meV_per_atom": 83, "magnetic_order": "ferromagnetic"}, "notes_on_the_results": {"notes": ["With 2% less and more volume (steps of 0.02 in ln V), and the shape and atoms relaxed, in the same magnetic order, the pressure changes by +0.85 and −0.78 GPa, which is a bulk modulus of 40.7 GPa.", "The integral of the spin density's size, which is 0.14 μB per atom, changes by −0.40% when squeezed and by +0.43% when stretched, so d ln m/d ln V is 0.21. The net moment doesn't change.", "The remaining notes are on the crystal's structure and ground state.", "The Mo ions lie on a symmetry axis and, by a rough count from the net moment, may have their d level partly filled. Uniform strains that split it led to no clearly lower state, but no run started from a Jahn–Teller distortion that alternates from ion to ion. So r²SCAN could have missed a gap that needs such a distortion, or an order of the orbitals or charges."]}, "run_times": {"this_property": ["r²SCAN relaxation in a fixed cell, 3 runs (8 atoms, 9×9×9 k-mesh, spin-polarised): from 10 s to 18 s (both of those: 3 steps) on 16 vCPUs (AMD EPYC), summing to 39 s."]}}